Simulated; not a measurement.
{"formula": "Sr2Ir2Ga3", "space_group": "C2/m", "property": "orbital make-up of the electronic states", "method": {"name": "r²SCAN, with Löwdin's projections of the states", "program": "our DFT code", "known_error": "In our tests on 61 crystals, our DFT code and VASP agreed within 0.05 eV on a centre and 1 point on a share nine times in ten, but another choice of orbitals often changes a share by 10 to 60% of itself, and typically moves a centre by 0.1 eV, or by 0.3 for an early metal's d and 0.7 for a metal's p."}, "notes": ["Our DFT code projects the states on free atoms' orbitals, made orthogonal by Löwdin's method, and our own script averages over energy, so counts and shares are approximate.", "A shell's centre is the mean energy of the middle 80% of its filled states, over all its element's atoms, and its marks are the means around their 10% and 90% points. Its count includes its share of the bonds, so a formally empty shell has one too.", "Energies are from the Fermi level, and states are counted down to −12 eV, or −17 for Ga 4s and Ga 4p. A shell may have gaps between its marks, so its centre is a mean and needn't be a level. Weight in a distant band can pull a mark far out, and the centre too.", "Densities of states are of both spins, and are converged to about 5%, except beside narrow peaks and in dips. Those at the Fermi level are averaged over about 0.1 eV, so beside a steep edge they take in its tail.", "The rest of the states lies in shells that aren't named, such as most elements' outer s, or in no orbital, as between the atoms. Most metals' empty p shells aren't projected on, so their neighbours' counts and shares take in part of that weight.", "The empty d shell of Sr is projected on for the shares, and not for the counts.", "The d shell of Sr is wide enough to take in part of the neighbours' states, so its weight at the Fermi level can be too high.", "These states are calculated without spin–orbit coupling, which would split Ir 5d."], "structure": {"cell": {"a": 11.177, "b": 4.041, "c": 7.576, "beta": 119.01}, "sites": [["Sr", "4i", 0.3593, 0, 0.237], ["Ir", "4i", 0.3767, 0, 0.7936], ["Ga", "2a", 0, 0, 0], ["Ga", "4i", 0.1568, 0, 0.4408]], "relaxed_in": "r²SCAN", "starting_structure": "a calculated one from the Alexandria database"}, "values": {"filled_shells": {"Ir 5d": {"electrons_per_atom": 8.3, "centre_eV": -2.48, "lower_mark_eV": -4.4, "upper_mark_eV": -1.1}, "Ga 4s": {"electrons_per_atom": 1.3, "centre_eV": -6.63, "lower_mark_eV": -9.1, "upper_mark_eV": -2.1}, "Ga 4p": {"electrons_per_atom": 2.3, "centre_eV": -3.1, "lower_mark_eV": -6.9, "upper_mark_eV": -0.5}}, "states_at_the_fermi_level_per_eV_per_atom": 0.42, "mean_states_per_eV_per_atom_in_ranges_from_the_fermi_level": {"−1.5 to 0 eV": 0.53, "−0.3 to 0 eV": 0.43, "0 to 0.3 eV": 0.41, "0 to 1.5 eV": 0.41}, "shares_at_the_fermi_level_percent": {"Ga 4p": 39, "Ir 5d": 27, "Sr 4d": 22, "Ga 4s": 4, "the rest": 9}, "states_at_the_fermi_level_per_eV_per_atom_of_its_element": {"Sr 4d": 0.32, "Ir 5d": 0.39, "Ga 4s": 0.037, "Ga 4p": 0.38}}, "ground_state": {"method": "r²SCAN", "program": "our DFT code", "energy_above_hull_meV_per_atom": 24, "magnetic_order": "none"}, "notes_on_the_results": {"notes": ["Within 1.5 eV of the Fermi level the density of states, per eV and atom and averaged over about 0.1 eV, is highest (0.78) at −1.20 eV. Within 1.5 eV of the Fermi level it is lowest (0.32) at +1.00 eV."]}, "run_times": {"this_property": ["Our DFT code, r²SCAN single point with density of states, 2 runs (7 atoms, 10×10×10 k-mesh, 19×19×19 k-mesh for the density of states): 52 to 83 s each on 16 vCPUs (AMD EPYC).", "Of these, the runs added for the analysis of the shells (methods run: r²SCAN) used 22 vCPU-minutes.", "Of these, the runs added for the analysis of the Fermi level (methods run: r²SCAN) used 14 vCPU-minutes.", "A calculation may also rest on runs that weren't added for it."]}}